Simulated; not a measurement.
{"material": "IrSn on InP(001)", "family": "metallic compounds on III–V and II–VI semiconductors", "design": {"semiconductor": "InP", "face": "(001)", "contact": "IrSn"}, "name": "IrSn on InP(001)", "semiconductor": "InP", "semiconductor_face": "(001)", "contact": "IrSn", "contact_structure": "relaxed from COD 1522618", "contact_space_group": "P6_3/mmc", "spin": "none, so any magnetic order is left out", "terminating_element": null, "segregated_element": null, "method": "Periodic cells of alternating semiconductor and contact, each with two interfaces and its own orientation of the contact, which takes the strain. The learned potential PET-MAD chose each cell's endings and arrangement. Our DFT code then relaxed all but the semiconductor's middle in r²SCAN (PAW, 480 eV). A barrier joins r²SCAN's Fermi level to the bulk's HSE06 band edges through the electrostatic potential in that middle, with spin–orbit coupling in the valence edge. It and the interface energy are means of the cell's two interfaces. The interface energy is against the bulk semiconductor and the strained contact, whose strain energy is the learned potential's, at the chemical potentials given, which are in the middle of any range that is left free, and against the pure element for any added atoms. That with no reservoir has each cell at the potentials that favour it least, of those that the two crystals allow. A relaxation has settled once its forces are under 0.12 eV/Å and the next step promises under 0.03 eV, or once they are under 0.35 eV/Å and two steps have gained under 0.03 eV.", "check_against_measurements": {"summary": "This method failed its comparison with measurements on such contacts. Against 47 published barriers of cleanly laid contacts on III–V crystals, nearly all pure metals and two on an antimony-covered face, it was 0.30 eV off (root mean square), and 0.19 eV too low on average. The difference between two contacts on one crystal was 0.22 eV off, which is worse than the 0.17 eV of predicting none, though the difference between two semiconductors under one metal did beat that. These compounds, the ordered alloys and interface energies are unchecked. So these values are this method's, and aren't known to be a real contact's.", "properties": {}}, "notes": ["every interface is clean and at 0 K; the search lets the outer 3 to 4 Å of each crystal mix, which for a reactive metal can take up most or all of the contact, as that may be only 11 Å thick", "the search is short and can miss the lowest arrangement, and the barriers have no image lowering or band bending", "the k-mesh is shifted to leave out the zone's centre, so states at a band's very edge aren't sampled; a negative barrier means that the Fermi level lies in the band, and its size is rough", "VASP supplied the band edges' small steps from the k-mesh to the true extrema, and the spin–orbit shift"], "caution": "Some of these results are doubtful; see the notes after them.", "electron_barrier_eV": 0.31, "hole_barrier_eV": 1.03, "hse06_band_gap_eV": 1.34, "interface_energy_J_per_m2": 0.76, "interface_energy_with_no_reservoir_J_per_m2": 1.01, "values_are": "means over the cells", "cells_without_a_result": 0, "barrier_standard_error_eV": 0.1, "barrier_standard_error_is": "from the 0.14 eV by which such a contact's cells usually scatter", "chemical_potentials_against_the_elements_eV": {"In": -0.38, "P": -0.38, "Ir": -0.32, "Sn": -0.32}, "cells": [{"contact_face": "(10-10)", "contact_strains_percent": [-0.6, -6.4], "area_angstrom2": 104.6, "formula": "In48Ir49P54Sn41", "electron_barrier_eV": 0.22, "hole_barrier_eV": 1.11, "interface_energy_J_per_m2": 0.69, "k_mesh": [4, 2, 1], "largest_force_eV_per_angstrom": 0.09, "relaxation_settled": true, "thickest_mixed_layer_angstrom": 0.8, "contact_atoms": 90, "contact_atoms_over_3.6_angstrom_from_the_semiconductors": 52, "structure_from_the_learned_potential": {"lattice_angstrom": [[4.174, 8.349, 0.0], [-8.349, 8.349, 0.0], [4.802, 0.664, 40.794]], "species": ["Sn", "Sn", "Sn", "Sn", "Sn", "Sn", "Sn", "Sn", "Sn", "Sn", "Ir", "Ir", "Ir", "Ir", "Ir", "Ir", "Ir", "Ir", "Ir", "Ir", "P", "P", "P", "P", "Sn", "P", "P", "In", "In", "In", "In", "In", "In", "P", "P", "P", "P", "P", "P", "In", "In", "In", "In", "In", "In", "P", "P", "P", "P", "P", "P", "In", "In", "In", "In", "In", "In", "P", "P", "P", "P", "P", "P", "In", "In", "In", "In", "In", "In", "P", "P", "P", "P", "P", "P", "In", "In", "In", "In", "In", "In", "P", "P", "P", "P", "P", "P", "In", "In", "In", "In", "In", "In", "P", "P", "P", "P", "P", "P", "In", "In", "In", "In", "In", "In", "P", "P", "P", "P", "P", "P", "In", "In", "In", "In", "In", "In", "P", "P", "P", "P", "P", "Ir", "P", "Ir", "Ir", "Ir", "Ir", "Ir", "Ir", "Ir", "Ir", "Sn", "Sn", "Sn", "Sn", "Sn", "Sn", "Sn", "Sn", "Sn", "Sn", "Ir", "Ir", "Ir", "Ir", "Ir", "Ir", "Ir", "Ir", "Ir", "Ir", "Sn", "Sn", "Sn", "Sn", "Sn", "Sn", "Sn", "Sn", "Sn", "Sn", "Ir", "Ir", "Ir", "Ir", "Ir", "Ir", "Ir", "Ir", "Ir", "Ir", "Sn", "Sn", "Sn", "Sn", "Sn", "Sn", "Sn", "Sn", "Sn", "Sn", "Ir", "Ir", "Ir", "Ir", "Ir", "Ir", "Ir", "Ir", "Ir", "Ir"], "cartesian_positions_angstrom": [[-6.941, 8.502, -15.639], [-1.04, 5.113, -15.653], [2.235, 6.828, -15.422], [-3.6, 10.202, -15.442], [-0.302, 11.869, -15.418], [-3.999, 6.945, -14.779], [-6.564, 11.811, -14.649], [-1.699, 1.879, -14.577], [-0.751, 8.484, -14.378], [-3.129, 13.596, -14.39], [-4.36, 11.435, -13.204], [1.738, 8.118, -13.087], [2.714, 5.533, -13.079], [0.46, 1.109, -13.181], [-0.336, 4.143, -13.149], [-4.571, 4.985, -13.092], [-6.149, 7.353, -13.022], [-3.453, 8.746, -12.95], [0.318, 10.578, -12.72], [-1.896, 6.373, -12.644], [-2.542, 4.066, -12.658], [-5.597, 9.686, -12.466], [-4.33, 15.678, -12.404], [0.475, 6.261, -12.363], [-2.104, 11.651, -11.905], [-4.153, 6.882, -11.72], [-0.044, 2.554, -11.452], [-1.249, 8.868, -11.262], [1.891, 10.146, -10.542], [2.169, 6.163, -10.36], [-2.483, 14.917, -10.364], [-6.256, 10.554, -10.131], [-2.223, 6.035, -9.975], [-2.151, 12.602, -9.219], [-2.0, 8.298, -8.854], [2.076, 8.247, -8.865], [-2.157, 3.869, -8.806], [2.143, 4.249, -8.71], [-6.298, 8.45, -8.732], [-0.057, 0.012, -7.327], [-0.053, 4.154, -7.356], [0.029, 8.32, -7.339], [-0.143, 12.526, -7.495], [-4.148, 8.366, -7.377], [-4.032, 12.549, -7.427], [-0.007, 2.088, -5.876], [-0.005, 6.238, -5.888], [-0.027, 10.46, -5.94], [-4.177, 6.241, -5.95], [-4.143, 10.467, -5.93], [-4.157, 14.601, -5.9], [-6.262, 6.262, -4.428], [-6.262, 10.436, -4.428], [2.087, 6.262, -4.428], [-2.087, 2.087, -4.428], [-2.087, 6.262, -4.428], [-2.087, 10.436, -4.428], [-6.262, 8.349, -2.952], [2.087, 4.174, -2.952], [2.087, 8.349, -2.952], [-2.087, 4.174, -2.952], [-2.087, 8.349, -2.952], [-2.087, 12.524, -2.952], [0.0, 12.524, -1.476], [-4.174, 8.349, -1.476], [-4.174, 12.524, -1.476], [0.0, 0.0, -1.476], [0.0, 4.174, -1.476], [0.0, 8.349, -1.476], [-4.174, 6.262, 0.0], [-4.174, 10.436, 0.0], [-4.174, 14.611, 0.0], [0.0, 2.087, 0.0], [0.0, 6.262, 0.0], [0.0, 10.436, 0.0], [-2.087, 2.087, 1.476], [-2.087, 6.262, 1.476], [-2.087, 10.436, 1.476], [-2.087, 14.611, 1.476], [-6.262, 10.436, 1.476], [2.087, 6.262, 1.476], [-2.087, 4.174, 2.952], [-2.087, 8.349, 2.952], [-2.087, 12.524, 2.952], [-6.262, 8.349, 2.952], [2.087, 4.174, 2.952], [2.087, 8.349, 2.952], [0.0, 0.0, 4.428], [0.0, 4.174, 4.428], [0.0, 8.349, 4.428], [-4.174, 4.174, 4.428], [-4.174, 8.349, 4.428], [-4.174, 12.524, 4.428], [-0.005, 2.105, 5.902], [-0.066, 6.256, 5.908], [0.004, 10.438, 5.927], [-4.137, 6.247, 5.924], [-4.153, 10.438, 5.919], [-4.17, 14.604, 5.893], [-2.072, 14.604, 7.349], [-6.265, 10.478, 7.355], [2.053, 6.23, 7.291], [-2.079, 2.208, 7.396], [-2.096, 6.217, 7.488], [-2.074, 10.374, 7.417], [2.121, 8.353, 8.684], [-6.178, 8.378, 8.779], [-2.11, 12.504, 8.831], [2.012, 4.205, 8.863], [-2.156, 8.318, 8.976], [-2.052, 4.17, 9.05], [-4.141, 16.529, 10.113], [0.093, 8.316, 10.195], [-4.221, 12.467, 10.272], [-4.288, 4.464, 10.396], [-4.281, 8.323, 10.55], [0.107, 4.168, 10.623], [-0.593, 10.314, 11.838], [-2.856, 14.703, 11.851], [-4.92, 10.602, 12.221], [-0.267, 1.275, 12.229], [1.05, 7.241, 12.349], [-4.605, 6.454, 12.397], [-2.527, 5.611, 12.577], [3.343, 7.387, 12.824], [-4.11, 12.994, 12.888], [1.242, 2.918, 12.879], [-6.37, 8.605, 12.907], [1.514, 9.479, 12.935], [-2.629, 10.605, 12.957], [-0.338, 5.494, 12.97], [0.352, 12.112, 13.01], [-3.831, 8.445, 14.145], [-1.386, 3.27, 14.266], [2.048, 5.124, 14.327], [-3.014, 14.976, 14.546], [-0.614, 9.978, 14.571], [-3.379, 11.73, 15.312], [2.417, 8.381, 15.322], [-6.729, 9.983, 15.304], [-4.254, 4.994, 15.341], [-0.842, 6.55, 15.371], [-1.976, 4.517, 16.658], [-4.418, 9.609, 16.586], [1.47, 6.294, 16.699], [-1.126, 11.286, 16.821], [-7.829, 7.932, 16.741], [-0.675, 2.103, 16.594], [-3.168, 7.143, 16.468], [-5.696, 12.118, 16.604], [0.08, 8.678, 16.71], [-2.315, 13.749, 16.735], [1.21, 10.757, 17.999], [-5.45, 7.545, 17.946], [0.354, 4.202, 17.972], [-2.202, 9.171, 18.038], [-4.623, 14.144, 18.046], [-0.065, 0.868, 18.972], [-2.592, 5.898, 18.834], [-5.112, 10.886, 18.909], [0.75, 7.5, 19.067], [-1.727, 12.521, 19.124], [-0.386, 5.391, 20.297], [-2.892, 10.413, 20.334], [3.097, 7.114, 20.306], [-3.488, 3.8, 20.251], [-6.084, 8.783, 20.258], [0.946, 2.932, 20.284], [-1.61, 7.9, 20.322], [-4.065, 12.918, 20.37], [1.864, 9.615, 20.344], [-4.802, 6.308, 20.272], [-1.298, 3.325, 21.754], [-3.854, 8.342, 21.717], [1.959, 5.039, 21.57], [-0.514, 10.076, 21.49], [-2.958, 15.057, 21.61], [-6.78, 9.99, 22.558], [-0.929, 6.688, 22.633], [-3.428, 11.683, 22.697], [2.522, 8.332, 22.634], [-4.162, 4.994, 22.538], [1.403, 6.233, 23.894], [-1.045, 11.278, 23.89], [-7.741, 7.959, 24.033], [-1.948, 4.62, 24.033], [-4.535, 9.578, 23.968], [-5.822, 12.078, 23.919], [0.186, 8.84, 23.794], [-2.251, 13.816, 23.854], [-0.665, 2.072, 24.061], [-3.244, 7.046, 24.013]]}, "structure_relaxed_in_r2scan": {"lattice_angstrom": [[4.174, 8.349, 0.0], [-8.349, 8.349, 0.0], [4.827, 0.668, 40.724]], "species": ["Sn", "Sn", "Sn", "Sn", "Sn", "Sn", "Sn", "Sn", "Sn", "Sn", "Ir", "Ir", "Ir", "Ir", "Ir", "Ir", "Ir", "Ir", "Ir", "Ir", "P", "P", "P", "P", "Sn", "P", "P", "In", "In", "In", "In", "In", "In", "P", "P", "P", "P", "P", "P", "In", "In", "In", "In", "In", "In", "P", "P", "P", "P", "P", "P", "In", "In", "In", "In", "In", "In", "P", "P", "P", "P", "P", "P", "In", "In", "In", "In", "In", "In", "P", "P", "P", "P", "P", "P", "In", "In", "In", "In", "In", "In", "P", "P", "P", "P", "P", "P", "In", "In", "In", "In", "In", "In", "P", "P", "P", "P", "P", "P", "In", "In", "In", "In", "In", "In", "P", "P", "P", "P", "P", "P", "In", "In", "In", "In", "In", "In", "P", "P", "P", "P", "P", "Ir", "P", "Ir", "Ir", "Ir", "Ir", "Ir", "Ir", "Ir", "Ir", "Sn", "Sn", "Sn", "Sn", "Sn", "Sn", "Sn", "Sn", "Sn", "Sn", "Ir", "Ir", "Ir", "Ir", "Ir", "Ir", "Ir", "Ir", "Ir", "Ir", "Sn", "Sn", "Sn", "Sn", "Sn", "Sn", "Sn", "Sn", "Sn", "Sn", "Ir", "Ir", "Ir", "Ir", "Ir", "Ir", "Ir", "Ir", "Ir", "Ir", "Sn", "Sn", "Sn", "Sn", "Sn", "Sn", "Sn", "Sn", "Sn", "Sn", "Ir", "Ir", "Ir", "Ir", "Ir", "Ir", "Ir", "Ir", "Ir", "Ir"], "cartesian_positions_angstrom": [[-6.955, 8.452, -15.685], [-1.063, 5.144, -15.676], [2.21, 6.849, -15.372], [-3.62, 10.247, -15.377], [-0.337, 11.838, -15.415], [-4.015, 6.939, -14.808], [-6.549, 11.781, -14.603], [-1.733, 1.911, -14.549], [-0.767, 8.51, -14.379], [-3.159, 13.578, -14.36], [-4.379, 11.448, -13.082], [1.764, 8.145, -13.047], [2.687, 5.538, -13.058], [0.457, 1.129, -13.252], [-0.332, 4.162, -13.159], [-4.613, 4.991, -13.134], [-6.185, 7.344, -12.974], [-3.468, 8.737, -12.995], [0.293, 10.588, -12.719], [-1.912, 6.378, -12.689], [-2.555, 4.075, -12.686], [-5.616, 9.636, -12.496], [-4.366, 15.682, -12.393], [0.46, 6.312, -12.336], [-2.083, 11.677, -11.857], [-4.144, 6.872, -11.738], [-0.024, 2.556, -11.505], [-1.284, 8.866, -11.296], [1.91, 10.146, -10.59], [2.104, 6.15, -10.344], [-2.363, 14.918, -10.351], [-6.24, 10.568, -10.178], [-2.196, 6.023, -10.006], [-2.133, 12.604, -9.204], [-2.006, 8.286, -8.866], [2.094, 8.255, -8.88], [-2.15, 3.856, -8.823], [2.135, 4.23, -8.703], [-6.282, 8.48, -8.731], [-0.045, 0.017, -7.332], [-0.059, 4.148, -7.355], [0.036, 8.325, -7.356], [-0.12, 12.53, -7.489], [-4.132, 8.363, -7.372], [-4.031, 12.549, -7.432], [-0.007, 2.086, -5.867], [-0.004, 6.241, -5.89], [-0.021, 10.454, -5.931], [-4.178, 6.243, -5.936], [-4.148, 10.468, -5.922], [-4.158, 14.604, -5.9], [-6.262, 6.262, -4.428], [-6.262, 10.436, -4.428], [2.087, 6.262, -4.428], [-2.087, 2.087, -4.428], [-2.087, 6.262, -4.428], [-2.087, 10.436, -4.428], [-6.262, 8.349, -2.952], [2.087, 4.174, -2.952], [2.087, 8.349, -2.952], [-2.087, 4.174, -2.952], [-2.087, 8.349, -2.952], [-2.087, 12.524, -2.952], [0.0, 12.524, -1.476], [-4.174, 8.349, -1.476], [-4.174, 12.524, -1.476], [0.0, 0.0, -1.476], [0.0, 4.174, -1.476], [0.0, 8.349, -1.476], [-4.174, 6.262, 0.0], [-4.174, 10.436, 0.0], [-4.174, 14.611, 0.0], [0.0, 2.087, 0.0], [0.0, 6.262, 0.0], [0.0, 10.436, 0.0], [-2.087, 2.087, 1.476], [-2.087, 6.262, 1.476], [-2.087, 10.436, 1.476], [-2.087, 14.611, 1.476], [-6.262, 10.436, 1.476], [2.087, 6.262, 1.476], [-2.087, 4.174, 2.952], [-2.087, 8.349, 2.952], [-2.087, 12.524, 2.952], [-6.262, 8.349, 2.952], [2.087, 4.174, 2.952], [2.087, 8.349, 2.952], [0.0, 0.0, 4.428], [0.0, 4.174, 4.428], [0.0, 8.349, 4.428], [-4.174, 4.174, 4.428], [-4.174, 8.349, 4.428], [-4.174, 12.524, 4.428], [0.015, 2.106, 5.899], [-0.055, 6.255, 5.908], [0.006, 10.438, 5.915], [-4.135, 6.252, 5.922], [-4.15, 10.44, 5.926], [-4.163, 14.606, 5.891], [-2.068, 14.627, 7.357], [-6.255, 10.479, 7.386], [2.065, 6.213, 7.304], [-2.07, 2.199, 7.377], [-2.089, 6.212, 7.492], [-2.061, 10.372, 7.425], [2.127, 8.354, 8.662], [-6.184, 8.378, 8.83], [-2.077, 12.523, 8.84], [2.05, 4.21, 8.908], [-2.147, 8.316, 8.99], [-2.05, 4.15, 9.048], [-4.164, 16.539, 10.146], [0.114, 8.312, 10.195], [-4.157, 12.452, 10.314], [-4.268, 4.464, 10.426], [-4.256, 8.295, 10.6], [0.09, 4.132, 10.635], [-0.573, 10.323, 11.853], [-2.844, 14.674, 11.929], [-4.977, 10.542, 12.269], [-0.323, 1.302, 12.234], [1.042, 7.22, 12.327], [-4.599, 6.42, 12.436], [-2.499, 5.595, 12.554], [3.338, 7.385, 12.794], [-4.124, 12.971, 12.923], [1.206, 2.922, 12.88], [-6.38, 8.603, 12.92], [1.504, 9.461, 12.911], [-2.666, 10.582, 12.895], [-0.309, 5.451, 12.976], [0.4, 12.109, 13.027], [-3.833, 8.436, 14.136], [-1.378, 3.261, 14.261], [2.036, 5.116, 14.334], [-3.047, 14.978, 14.555], [-0.648, 9.917, 14.541], [-3.374, 11.703, 15.293], [2.379, 8.41, 15.311], [-6.744, 9.978, 15.318], [-4.276, 5.087, 15.297], [-0.837, 6.453, 15.396], [-2.061, 4.46, 16.673], [-4.425, 9.609, 16.581], [1.5, 6.315, 16.698], [-1.085, 11.326, 16.736], [-7.866, 7.926, 16.728], [-0.682, 2.111, 16.587], [-3.139, 7.189, 16.462], [-5.695, 12.115, 16.598], [0.023, 8.629, 16.681], [-2.34, 13.72, 16.704], [1.192, 10.659, 17.977], [-5.466, 7.517, 17.898], [0.327, 4.232, 17.926], [-2.202, 9.248, 18.014], [-4.614, 14.123, 18.032], [-0.068, 0.87, 18.951], [-2.607, 5.936, 18.79], [-5.125, 10.899, 18.901], [0.747, 7.495, 19.066], [-1.706, 12.506, 19.099], [-0.43, 5.396, 20.269], [-2.913, 10.417, 20.326], [3.114, 7.116, 20.258], [-3.445, 3.814, 20.175], [-6.076, 8.788, 20.218], [0.924, 2.94, 20.234], [-1.619, 7.919, 20.286], [-4.047, 12.927, 20.366], [1.87, 9.607, 20.354], [-4.807, 6.317, 20.247], [-1.3, 3.328, 21.718], [-3.866, 8.337, 21.697], [1.946, 5.047, 21.499], [-0.52, 10.105, 21.42], [-2.944, 15.066, 21.585], [-6.779, 10.023, 22.5], [-0.942, 6.759, 22.61], [-3.424, 11.703, 22.694], [2.543, 8.259, 22.606], [-4.152, 4.948, 22.47], [1.364, 6.195, 23.831], [-1.037, 11.276, 23.86], [-7.691, 7.995, 23.971], [-1.943, 4.634, 24.001], [-4.549, 9.583, 23.931], [-5.823, 12.084, 23.877], [0.237, 8.906, 23.74], [-2.211, 13.829, 23.836], [-0.694, 2.062, 23.987], [-3.291, 7.001, 23.955]]}}, {"contact_face": "(10-10)", "contact_strains_percent": [4.8, -1.3], "area_angstrom2": 69.7, "formula": "In32Ir25P35Sn25", "electron_barrier_eV": 0.39, "hole_barrier_eV": 0.95, "interface_energy_J_per_m2": 0.84, "rough_electron_barriers_at_the_semiconductors_upper_and_lower_faces_from_the_field_in_its_middle_eV": [0.3, 0.48], "k_mesh": [4, 2, 1], "largest_force_eV_per_angstrom": 0.088, "relaxation_settled": true, "thickest_mixed_layer_angstrom": 1.5, "contact_atoms": 50, "contact_atoms_over_3.6_angstrom_from_the_semiconductors": 32, "structure_from_the_learned_potential": {"lattice_angstrom": [[4.174, 4.174, 0.0], [-8.349, 8.349, 0.0], [3.515, -3.745, 39.105]], "species": ["Ir", "Ir", "Ir", "Ir", "Ir", "Ir", "Sn", "Sn", "Sn", "P", "Sn", "Sn", "P", "P", "In", "In", "In", "In", "P", "P", "P", "P", "In", "In", "In", "In", "P", "P", "P", "P", "In", "In", "In", "In", "P", "P", "P", "P", "In", "In", "In", "In", "P", "P", "P", "P", "In", "In", "In", "In", "P", "P", "P", "P", "In", "In", "In", "In", "P", "P", "P", "P", "In", "In", "In", "In", "P", "P", "P", "P", "In", "In", "In", "In", "Ir", "P", "P", "P", "Sn", "P", "Sn", "Ir", "Ir", "Ir", "Ir", "Ir", "Ir", "Sn", "Sn", "Sn", "Sn", "Sn", "Sn", "Ir", "Ir", "Ir", "Ir", "Ir", "Ir", "Sn", "Sn", "Sn", "Sn", "Sn", "Sn", "Ir", "Ir", "Ir", "Ir", "Ir", "Ir", "Sn", "Sn", "Sn", "Sn", "Sn", "Sn"], "cartesian_positions_angstrom": [[1.154, 5.258, -14.931], [-1.124, 3.326, -15.02], [-6.472, 8.707, -14.841], [-4.388, 10.879, -14.743], [-1.844, 8.235, -14.631], [-3.893, 6.11, -14.672], [-0.555, 0.91, -13.902], [0.64, 7.7, -13.825], [-6.244, 6.449, -13.357], [-3.205, 7.436, -12.942], [-0.029, 4.251, -12.826], [-5.017, 9.393, -12.671], [-0.09, 2.066, -11.57], [-0.094, 6.421, -11.567], [-5.654, 6.248, -10.486], [-2.536, 6.425, -10.446], [-6.221, 10.29, -10.248], [1.992, 6.282, -10.124], [-2.105, 8.446, -8.915], [-6.233, 8.202, -8.844], [2.109, 4.085, -8.838], [-2.121, 4.306, -8.875], [4.203, 4.131, -7.366], [-0.03, 4.179, -7.39], [-0.033, 8.359, -7.399], [-4.15, 8.376, -7.379], [-0.003, 2.076, -5.922], [0.005, 6.269, -5.916], [-4.171, 6.271, -5.908], [-4.177, 10.426, -5.875], [-2.087, 10.436, -4.428], [-6.262, 10.436, -4.428], [2.087, 6.262, -4.428], [-2.087, 6.262, -4.428], [-6.262, 8.349, -2.952], [2.087, 4.174, -2.952], [-2.087, 4.174, -2.952], [-2.087, 8.349, -2.952], [0.0, 8.349, -1.476], [-4.174, 8.349, -1.476], [4.174, 4.174, -1.476], [0.0, 4.174, -1.476], [-4.174, 6.262, 0.0], [-4.174, 10.436, 0.0], [0.0, 2.087, 0.0], [0.0, 6.262, 0.0], [2.087, 6.262, 1.476], [-2.087, 6.262, 1.476], [-2.087, 10.436, 1.476], [2.087, 2.087, 1.476], [-2.087, 4.174, 2.952], [-2.087, 8.349, 2.952], [-6.262, 8.349, 2.952], [2.087, 4.174, 2.952], [4.174, 4.174, 4.428], [0.0, 4.174, 4.428], [0.0, 8.349, 4.428], [-4.174, 8.349, 4.428], [-0.033, 2.101, 5.957], [-0.024, 6.26, 5.904], [-4.16, 6.241, 5.899], [-4.131, 10.442, 5.887], [-2.066, 10.283, 7.373], [2.141, 2.18, 7.345], [2.001, 6.31, 7.444], [-2.09, 6.277, 7.391], [-6.05, 8.302, 8.611], [-2.242, 4.248, 8.907], [-2.084, 8.264, 9.001], [2.071, 4.221, 8.993], [0.231, 0.692, 9.789], [-0.259, 3.417, 10.225], [-4.256, 8.262, 10.393], [-0.018, 8.34, 10.643], [1.891, 4.336, 11.541], [1.499, 6.534, 11.972], [-4.166, 12.382, 12.181], [-1.321, 9.894, 12.304], [-4.87, 8.803, 13.081], [0.706, 3.184, 13.139], [-2.076, 5.996, 13.142], [-1.528, 3.415, 13.688], [0.539, 5.476, 13.785], [-7.407, 9.375, 13.885], [-5.338, 11.391, 13.85], [-2.328, 8.546, 13.9], [-4.503, 6.381, 14.275], [0.086, 7.947, 15.092], [-2.92, 10.9, 15.238], [2.788, 5.362, 15.333], [-6.13, 10.38, 16.35], [-0.567, 4.734, 16.257], [-3.329, 7.672, 16.386], [1.792, 4.402, 17.614], [-0.944, 7.141, 17.468], [-3.792, 9.987, 17.644], [-0.243, 2.319, 17.447], [-3.084, 5.103, 17.229], [-5.864, 7.865, 17.379], [-4.04, 12.478, 18.674], [1.516, 6.943, 18.543], [-1.266, 9.615, 18.557], [0.703, 3.252, 19.789], [-2.084, 6.014, 19.62], [-4.919, 8.81, 19.784], [0.4, 5.768, 20.709], [-2.377, 8.475, 20.766], [-5.177, 11.322, 20.83], [-1.715, 3.659, 20.889], [-4.425, 6.395, 20.88], [-7.279, 9.253, 21.044], [2.738, 5.381, 22.048], [0.013, 8.124, 21.996], [-2.74, 10.893, 21.861], [-0.579, 4.79, 23.017], [-3.341, 7.413, 23.136], [-6.192, 10.472, 23.2]]}, "structure_relaxed_in_r2scan": {"lattice_angstrom": [[4.174, 4.174, 0.0], [-8.349, 8.349, 0.0], [3.554, -3.755, 38.985]], "species": ["Ir", "Ir", "Ir", "Ir", "Ir", "Ir", "Sn", "Sn", "Sn", "P", "Sn", "Sn", "P", "P", "In", "In", "In", "In", "P", "P", "P", "P", "In", "In", "In", "In", "P", "P", "P", "P", "In", "In", "In", "In", "P", "P", "P", "P", "In", "In", "In", "In", "P", "P", "P", "P", "In", "In", "In", "In", "P", "P", "P", "P", "In", "In", "In", "In", "P", "P", "P", "P", "In", "In", "In", "In", "P", "P", "P", "P", "In", "In", "In", "In", "Ir", "P", "P", "P", "Sn", "P", "Sn", "Ir", "Ir", "Ir", "Ir", "Ir", "Ir", "Sn", "Sn", "Sn", "Sn", "Sn", "Sn", "Ir", "Ir", "Ir", "Ir", "Ir", "Ir", "Sn", "Sn", "Sn", "Sn", "Sn", "Sn", "Ir", "Ir", "Ir", "Ir", "Ir", "Ir", "Sn", "Sn", "Sn", "Sn", "Sn", "Sn"], "cartesian_positions_angstrom": [[1.148, 5.255, -14.886], [-1.117, 3.332, -15.056], [-6.528, 8.697, -14.857], [-4.403, 10.912, -14.699], [-1.815, 8.209, -14.588], [-3.881, 6.089, -14.681], [-0.56, 0.953, -13.889], [0.691, 7.718, -13.821], [-6.235, 6.428, -13.362], [-3.215, 7.444, -12.935], [-0.092, 4.252, -12.823], [-5.041, 9.348, -12.686], [-0.102, 2.078, -11.561], [-0.08, 6.438, -11.581], [-5.68, 6.261, -10.488], [-2.546, 6.428, -10.477], [-6.222, 10.306, -10.264], [1.981, 6.286, -10.104], [-2.101, 8.44, -8.924], [-6.24, 8.222, -8.84], [2.108, 4.09, -8.834], [-2.111, 4.322, -8.876], [4.202, 4.14, -7.364], [-0.026, 4.176, -7.39], [-0.03, 8.361, -7.407], [-4.149, 8.379, -7.384], [-0.004, 2.08, -5.919], [0.006, 6.271, -5.916], [-4.172, 6.272, -5.907], [-4.177, 10.429, -5.875], [-2.087, 10.436, -4.428], [-6.262, 10.436, -4.428], [2.087, 6.262, -4.428], [-2.087, 6.262, -4.428], [-6.262, 8.349, -2.952], [2.087, 4.174, -2.952], [-2.087, 4.174, -2.952], [-2.087, 8.349, -2.952], [0.0, 8.349, -1.476], [-4.174, 8.349, -1.476], [4.174, 4.174, -1.476], [0.0, 4.174, -1.476], [-4.174, 6.262, 0.0], [-4.174, 10.436, 0.0], [0.0, 2.087, 0.0], [0.0, 6.262, 0.0], [2.087, 6.262, 1.476], [-2.087, 6.262, 1.476], [-2.087, 10.436, 1.476], [2.087, 2.087, 1.476], [-2.087, 4.174, 2.952], [-2.087, 8.349, 2.952], [-6.262, 8.349, 2.952], [2.087, 4.174, 2.952], [4.174, 4.174, 4.428], [0.0, 4.174, 4.428], [0.0, 8.349, 4.428], [-4.174, 8.349, 4.428], [-0.033, 2.093, 5.949], [-0.022, 6.256, 5.902], [-4.149, 6.232, 5.902], [-4.152, 10.445, 5.896], [-2.069, 10.215, 7.364], [2.119, 2.169, 7.378], [2.002, 6.275, 7.447], [-2.079, 6.279, 7.415], [-5.956, 8.245, 8.556], [-2.186, 4.212, 8.893], [-2.068, 8.246, 9.05], [2.104, 4.23, 9.067], [0.335, 0.554, 9.729], [-0.192, 3.248, 10.131], [-4.269, 8.131, 10.444], [0.058, 8.319, 10.609], [1.777, 4.456, 11.58], [1.552, 6.657, 12.091], [-4.34, 12.601, 12.187], [-1.116, 9.971, 12.244], [-4.886, 8.883, 13.091], [0.601, 3.274, 13.128], [-2.171, 6.077, 13.129], [-1.549, 3.551, 13.878], [0.493, 5.579, 13.845], [-7.463, 9.493, 13.887], [-5.372, 11.449, 13.857], [-2.267, 8.647, 13.756], [-4.532, 6.515, 14.336], [-0.042, 7.992, 15.151], [-2.985, 10.908, 15.177], [2.728, 5.376, 15.329], [-6.146, 10.408, 16.331], [-0.565, 4.81, 16.312], [-3.231, 7.752, 16.306], [1.799, 4.42, 17.619], [-0.97, 7.175, 17.572], [-3.803, 10.005, 17.605], [-0.277, 2.336, 17.406], [-3.105, 5.146, 17.196], [-5.837, 7.865, 17.231], [-3.948, 12.519, 18.582], [1.531, 7.012, 18.526], [-1.247, 9.708, 18.532], [0.652, 3.25, 19.748], [-2.159, 5.973, 19.628], [-4.979, 8.795, 19.678], [0.38, 5.788, 20.642], [-2.395, 8.507, 20.672], [-5.182, 11.339, 20.654], [-1.713, 3.658, 20.907], [-4.456, 6.468, 20.882], [-7.287, 9.275, 21.002], [2.7, 5.334, 21.963], [-0.03, 8.139, 21.886], [-2.808, 10.894, 21.758], [-0.527, 4.815, 22.975], [-3.271, 7.414, 23.086], [-6.113, 10.502, 23.08]]}}], "notes_on_the_results": {"notes": ["in cells 1 and 2 the two interfaces together are rich in the semiconductor's anions, as the search could choose among a face's endings and add atoms; a real contact with fewer to draw on could have another barrier", "in 1 of its 2 cells the two crystals have mixed, so the interface isn't abrupt: the barrier there is that of the mixed layer found, and not of the contact's own crystal and face, and the interface energy includes the heat of that reaction, as far as this thin cell and short search let it go", "the search could add or remove atoms at the chemical potentials given, as if from a reservoir, and the interface energy includes what that gained; had the two crystals been their only source, with pure elements left over, the same cells would give 1.01 J/m², or less if those elements reacted in turn"]}, "run_times": ["structure search with the learned potential PET-MAD, 2 runs (117 to 192 atoms): 691 to 1,301 s each on 16 vCPUs (AMD EPYC).", "r²SCAN relaxation in our DFT code (192 atoms): 278 s on 60 vCPUs (Intel Xeon).", "r²SCAN single point in our DFT code (192 atoms): 297 s on 60 vCPUs (AMD EPYC).", "r²SCAN relaxation in our DFT code (117 atoms): 282 s on 16 vCPUs (AMD EPYC).", "r²SCAN single point in our DFT code (117 atoms): 85 s on 16 vCPUs (AMD EPYC)."]}